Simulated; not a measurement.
{"formula": "Ti2RuPdSb2", "space_group": "I-42d", "property": "elastic stiffness", "method": {"name": "r²SCAN, from the stresses under strains of about 1% with the atoms relaxed, at 0 K", "program": "dft", "known_error": "In our tests of r²SCAN on semiconductors and insulators without moments, the bulk modulus was typically 6% from the measured one (167 crystals), and the shear modulus 4%, mostly too high (57)."}, "notes": ["The constants are the independent ones, in Voigt's notation, with x along a and y in the plane of a and b.", "The first three moduli are a polycrystal's, as Hill's means of Reuss's and Voigt's bounds, and they give the sound speeds and the Debye temperature. The hydrostatic bulk modulus is a single crystal's, in the limit of zero pressure. The minimum conductivity is Cahill's estimate of what vibrations alone would carry in the same solid fully disordered, at high temperature, and isn't the crystal's.", "An elastically stable crystal can still have unstable vibrations.", "The values leave out spin–orbit coupling."], "caution": "The crystal's structure or ground state is in some doubt; see the notes after the results.", "values": {"bulk_modulus_GPa": 145, "shear_modulus_GPa": 56.5, "young_modulus_GPa": 150, "poisson_ratio": 0.33, "elastically_stable": true, "elastic_constants_GPa": {"C11": 210, "C12": 112, "C13": 113, "C33": 215, "C44": 62.5, "C66": 59.6}, "density_g_per_cm3": 7.84, "hydrostatic_bulk_modulus_GPa": 145, "bulk_modulus_bounds_GPa": [145, 145], "shear_modulus_bounds_GPa": [56.1, 56.8], "universal_anisotropy_index": 0.06, "bulk_over_shear_modulus": 2.58, "young_moduli_along_x_y_z_GPa": [133, 133, 136], "linear_compressibilities_along_x_y_z_per_TPa": [2.33, 2.33, 2.21], "longitudinal_sound_speed_km_per_s": 5.31, "transverse_sound_speed_km_per_s": 2.68, "mean_sound_speed_km_per_s": 3.01, "debye_temperature_K": 334, "minimum_lattice_thermal_conductivity_W_per_m_K": 0.83}, "structure": {"cell": {"a": 6.149, "c": 12.252}, "sites": [["Ti", "8d", 0.239, 0.25, 0.125], ["Ru", "4a", 0, 0, 0], ["Pd", "4b", 0, 0, 0.5], ["Sb", "8d", 0.7522, 0.25, 0.125]], "relaxed_in": "r²SCAN", "starting_structure": "a calculated one from the Open Quantum Materials Database"}, "ground_state": {"method": "r²SCAN", "program": "dft", "energy_above_hull_meV_per_atom": 0, "magnetic_order": "none"}, "notes_on_the_results": {"notes": ["The remaining notes are on the crystal's structure and ground state.", "Without spin–orbit coupling, a narrow gap in r²SCAN of a compound of Sb, Te, Hg or Tl can be too wide as well as too narrow."]}, "run_times": {"this_property": ["r²SCAN relaxation in a fixed cell for the elastic constants, 4 runs (12 atoms, 245 k-points, 4 steps): 23 to 52 s each on 16 vCPUs (AMD EPYC), summing to 2.6 min."]}}